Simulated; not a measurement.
{"formula": "C6H16Cu2F4N2O6P2", "space_group": "P2_1/c", "property": "band gap", "method": {"name": "HSE06, without phonons or spin–orbit coupling", "program": "dft", "known_error": "In our tests on nine magnetic oxides of copper, HSE06's gap was always wider than the measured one, by 1.4 eV on average."}, "notes": ["The least direct gap is taken within one spin.", "HSE06's band edges were sought on its k-mesh, at points where the ground state's bands lie at or near their edges, and where its own levels pointed to a narrower gap. So a place that symmetry doesn't fix is usually taken from those bands, and is only rough.", "Excitations within a partly filled d shell can absorb light far below this gap.", "Coordinates of k are in the reciprocal axes of the conventional cell.", "The remaining notes are on the crystal's structure and ground state.", "r²SCAN binds monovalent Cu in oxides too weakly against divalent Cu and the metal, by about 0.1 eV for each Cu atom in our test against measurement. So it makes Cu₂O unstable against CuO and Cu, though the real one is stable.", "r²SCAN+rVV10 can choose the wrong magnetic order, or give one to a crystal that really has none."], "caution": "The crystal's structure or ground state is in some doubt; see the notes after the results.", "structure": {"cell": {"a": 10.917, "b": 10.616, "c": 6.075, "beta": 101.16}, "sites": [["N", "4e", 0.236, 0.0299, 0.4062], ["H", "4e", 0.1813, 0.5353, 0.8053], ["H", "4e", 0.1953, 0.0473, 0.5428], ["H", "4e", 0.2308, 0.113, 0.313], ["H", "4e", 0.3605, 0.5982, 0.0864], ["H", "4e", 0.3729, 0.6217, 0.687], ["H", "4e", 0.3931, 0.1092, 0.7721], ["H", "4e", 0.4223, 0.0357, 0.1773], ["H", "4e", 0.4359, 0.1749, 0.5326], ["Cu", "4e", 0.0738, 0.1883, 0.8249], ["C", "4e", 0.366, 0.5137, 0.9851], ["C", "4e", 0.426, 0.5471, 0.7867], ["C", "4e", 0.439, 0.088, 0.6317], ["P", "4e", 0.1036, 0.6011, 0.3592], ["O", "4e", 0.0038, 0.6466, 0.1679], ["O", "4e", 0.0717, 0.6123, 0.5908], ["O", "4e", 0.1577, 0.0267, 0.8194], ["F", "4e", 0.1914, 0.2424, 0.1638], ["F", "4e", 0.2191, 0.6922, 0.3661]], "relaxed_in": "r²SCAN+rVV10", "starting_structure": "a measured one from the Crystallography Open Database"}, "values": {"band_gap_eV": 4.62, "gap_type": "between opposite spins", "valence_top_at": "near k = (0.33, 0, 0.17)", "conduction_bottom_at": "zone-boundary point k = (0.5, 0, 0)", "least_direct_gap_eV": 4.99, "least_direct_gap_at": "near k = (0.33, 0, −0.33)", "sizes_of_the_largest_moments_within_atomic_spheres_μB": {"Cu": 0.79}}, "ground_state": {"method": "r²SCAN+rVV10", "program": "dft", "energy_above_hull_meV_per_atom": 73, "band_gap_eV": 1.94, "magnetic_order": "ferromagnetic", "kind_of_order_is_decided_in_this_method": false}, "notes_on_the_results": {"notes": ["The valence top is in the majority spin, and the conduction bottom in the other.", "At their nearest, the two edges' k-points lie 0.18 Å⁻¹ apart.", "The remaining notes are on the crystal's structure and ground state.", "The magnetic order is undecided, since the lowest states are too close to rank with confidence."]}, "run_times": {"this_property": ["HSE06 single point with band energies (76 atoms, 12 k-points, bands at 6 k-points, spin-polarised): 89 s on 32 vCPUs (AMD EPYC)."]}}